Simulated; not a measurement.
{"property": "core-level binding energies and their shifts (XPS)", "surface": "amorphous InGaZnO₄ with 6.9 OH per nm²", "species": "AlEt3 (triethylaluminium), after a reaction on the surface. It is split into C4H10Al (bonded to the surface's O) and C2H5 (bonded to the surface's Ga). Within the adsorbate 1 Al–C bond opened. Within the slab 2 Zn–O and 1 Ga–O bonds opened and 2 Ga–O and 2 Zn–O bonds formed.", "structure_from": "r²SCAN+rVV10 in our DFT code relaxed it, after a search with a learned potential. That search was for the whole adsorbate and met this product on the way, so other products may lie lower, and the barrier to it wasn't calculated. In that functional it lies at -2.80 eV from the clean slab and the free adsorbate.", "series": ["Core levels of the products of the adsorption of compounds of Al on amorphous InGaZnO₄ with 6.9 OH per nm², changing the ligands", "Core levels of the products of the adsorption of the compounds MEt3 on amorphous InGaZnO₄ with 6.9 OH per nm², changing the central atom M", "Core levels of the products of the adsorption of AlEt3 on hydroxylated amorphous oxides, changing the oxide"], "slab": "The slab was cut from a glass that the learned potential PET-MAD-S 1.6 quenched from the melt, and that r²SCAN+rVV10 relaxed to zero stress. Its lower part is held, and carries three split water molecules. That potential placed the water, and annealed the slab, and r²SCAN+rVV10 then chose among several forms. Here its cell has 55 O, 12 Zn, 12 In, 12 Ga, 29 H, Al and 6 C in all, on 1.16 nm², which makes 0.86 of the added species per nm². This is one patch of 1.2 nm² of one glass, whose sites differ from each other and from other patches'. The clean face is metastable, as a rearranged form of a slab of 105 atoms lies about 0.4 eV lower in r²SCAN+rVV10.", "definition": "A binding energy is the energy that takes one electron out of that atom's core shell, with the other electrons relaxed and the nuclei held, as in the main line of an X-ray photoelectron spectrum (XPS). It counts from the clean face's vacuum level, with the substrate's own lines held where they are on the clean face, as spectra are aligned in practice. A measured spectrum counts from the sample's Fermi level, and so lies several eV lower, so it's the distances between the lines here, the substrate's included, that compare with one. A shift is this line less the other, so that a positive one is a higher binding energy. Its initial-state part is the change in the depth of the shell's Kohn–Sham level without a hole, and its final-state part is the rest, which is negative where the hole is better screened. Satellites, multiplets and vibrations are left out.", "method": "Plane-wave PAW DFT in VASP 6.6.1, in r²SCAN, HSE06 and PBEsol, all on that one structure, with a cutoff of 450 eV, real-space projectors, Gaussian smearing of 0.05 eV, the Γ point, and the Coulomb kernel cut off across the vacuum. The PAW files are O, Zn, In_d, Ga_d, H, Al_GW and C. Each energy is the difference of two self-consistent total energies, with and without the hole (ΔSCF). The hole is spherical and has no spin, and the rest of the core is frozen. The runs have no spin. The electron leaves the slab. Our own classical correction turns the thin slab, with a hole in every cell, into a thick solid with one hole. It treats the hole as a charge in a layered dielectric (after Komsa and Pasquarello, Phys. Rev. Lett. 110, 095505, 2013), whose permittivity is the slab's own answer to a field in r²SCAN. With a hole the bands' fillings are held, with few or no empty bands, so VASP's warnings of too few bands and of their order are expected. The energy is minimised until a step gains under 3 meV, or for at most 16 steps (twice, if those still gain over 30), in PBEsol from the ground state's orbitals, and then in each other functional from the last one's. That aims at the state which grows out of the ground state, though where the hole pulls an empty level down, electrons can drift into it. Charges are Bader's, from critic2, and count the hole's own. They're only a rough guide to a shift, since a hole makes its atom's basin swell, and the border between two atoms of one element moves easily. So a species' gain of Bader electrons overstates what the hole draws from the slab, most of all where its atom is bonded to the surface. A bond here is a distance within about 0.4 Å of the sum of two covalent radii. For H that is 0.3 Å, so a line's fragment may be named without an H that bridges to the surface.", "scale": "The calculation gives only differences, so each functional is made to match one measured line of each element, which no shift depends on: Al 2p3/2 at 72.7 eV from the Fermi level in aluminium (as given by Preobrajenski et al., 2021), with HSE06 made to match r²SCAN on AlCl3 gas instead; C 1s at 290.84 eV in CH4 gas (as given by Wang and Chong, 2025); O 1s at 539.9 eV in H2O gas (as given by Ozaki et al., 2016); Ga 2p3/2 at 1116.4 eV from the Fermi level in gallium (as given by the X-Ray Data Booklet), with HSE06 made to match r²SCAN on GaMe3 gas instead; Zn 2p3/2 at 1021.8 eV from the Fermi level in zinc (as given by the X-Ray Data Booklet), with HSE06 made to match r²SCAN on ZnMe2 gas instead; In 3d5/2 at 443.9 eV from the Fermi level in indium (as given by the X-Ray Data Booklet), with HSE06 made to match r²SCAN on InMe3 gas instead. ", "known_errors": "Our lab check was on OH, water and small molecules on oxides, half of them on TiO₂. r²SCAN missed 14 measured shifts between two lines of one element in one sample by 0.30 eV on average, or 11% of their mean size (HSE06 by 0.31 eV and PBEsol by 0.29 eV), and by 1.1 at most, and had the right sign in 14 of the 14 of 0.2 eV or more. It missed 4 distances between lines of unlike elements by 0.34 eV on average, or 0.16% (HSE06 by 0.26 eV and PBEsol by 0.53 eV), and by 0.5 at most. That met our own marks. It had no case like this one, with such a species on this sort of substrate, so these values' errors may be larger. The scale of Al, Ga, Zn and In is set in a metallic crystal, and carries over to other materials less well. On such scales r²SCAN's binding energies of gases were off from measurements by -0.1 to +0.1 eV for Sn, -1.2 to -0.3 eV for Ti, -1.1 to -0.3 eV for Cr, +0.3 to +0.4 eV for Fe and +0.2 to +0.9 eV for Co (at most 0.3%), and no other element was tested. A distance between such a line and another element's has that error too, and shifts between like compounds should be surer. On the molecules by which we chose the PAW files, r²SCAN's shifts differed on average from those of all-electron PySCF, whose whole core relaxes, by 0.15 eV for Al (6%; 6 molecules; 0.09 eV in the final-state part alone), 0.05 eV for C (1%; 10 molecules; 0.03 eV in the final-state part alone), 0.03 eV for O (2%; 8 molecules; 0.05 eV in the final-state part alone), 0.04 eV for Ga (2%; 4 molecules; 0.29 eV in the final-state part alone), 0.14 eV for Zn (6%; 3 molecules; 0.29 eV in the final-state part alone) and 0.04 eV for In (2%; 3 molecules; 0.08 eV in the final-state part alone). In tests on a few insulators and semiconductors, a line moved by 0.03 eV on average and 0.16 at most with the holes twice as far apart, at the same coverage (21 holes, in PBEsol); by 0.03 eV on average and 0.10 at most with a thicker slab (9 holes, in PBEsol); by 0.01 eV on average and 0.08 at most with a finer k-mesh (15 holes, in PBEsol); by 0.03 eV on average and 0.13 at most with a cutoff of 600 eV and exact projectors (9 holes, in r²SCAN). Between our thin slabs of one compound, the distance of the substrate's own lines from each other varies by up to about 0.4 eV (0.7 in SrTiO₃). No shift of a surface species from a free molecule was checked against measurements, and such a one also has the error of the face's vacuum level. The lines are for this coverage, and include the field of the species in the other cells. In three PBEsol tests outside metals, a quarter of the coverage moved a line by 0.14 to 0.37 eV, or 14 to 27% of the species' change to the vacuum level. A line also depends on its structure: bonds 0.02 Å shorter moved one molecule's Hf 4f by 0.22 eV.", "not_calculated": "The lines of 3 further sorts of atom in or beside the species.", "substrate": {"about": "Its own lines are of a hole on one atom near the clean slab's middle, which is only 5 Å under its outermost atoms, moved by their initial-state shifts to the mean of that element's atoms there.", "binding_energy_eV": {"In 3d5/2": {"r²SCAN": 448.97, "HSE06": 449.05, "PBEsol": 448.82}, "Ga 2p3/2": {"r²SCAN": 1121.72, "HSE06": 1121.84, "PBEsol": 1121.49}, "Zn 2p3/2": {"r²SCAN": 1025.85, "HSE06": 1025.97, "PBEsol": 1025.75}, "O 1s": {"r²SCAN": 534.55, "HSE06": 534.54, "PBEsol": 534.64}}, "standard_deviation_of_those_atoms'_levels_in_r²SCAN_eV": {"In": 0.35, "Ga": 0.36, "Zn": 0.21, "O": 0.43}, "electronic_permittivity_in_the_slab's_middle_in_r²SCAN": 4.1, "change_of_the_vacuum_level_from_the_clean_face's_in_r²SCAN_eV": -0.22}, "lines": [{"line": "Al 2p3/2", "atom": "Al1", "which_is": "Al in C4H10Al, bonded to 2 C, and to 2 O of the surface", "atoms_like_it_with_itself": 1, "bond_lengths_ang": {"C": [1.97, 2.01], "surface O": [1.81, 1.83]}, "height_over_the_clean_face's_outermost_heavy_atom_ang": -0.4, "binding_energy_eV": {"r²SCAN": 77.89, "HSE06": 77.88, "PBEsol": 77.7}, "shifts": [{"from": "free AlEt3's Al bonded to 3 C", "eV": {"r²SCAN": -1.02, "HSE06": -1.0, "PBEsol": -1.17}, "initial-state_part_in_r²SCAN_eV": 0.07, "final-state_part_in_r²SCAN_eV": -1.09}], "in_r²SCAN": {"bader_charge_without_and_with_the_hole_e": [2.36, 2.54], "species'_gain_of_bader_electrons_with_the_hole": 0.25, "correction_for_the_hole's_images_already_included_eV": 2.86}}, {"line": "C 1s", "atom": "C2", "which_is": "C in C2H5, bonded to 2 H and C, and to Ga of the surface", "atoms_like_it_with_itself": 1, "bond_lengths_ang": {"H": [1.09, 1.1], "C": [1.53], "surface Ga": [1.97]}, "height_over_the_clean_face's_outermost_heavy_atom_ang": 0.0, "binding_energy_eV": {"r²SCAN": 288.85, "HSE06": 288.93, "PBEsol": 288.88}, "shifts": [{"from": "free AlEt3's C bonded to 2 H, C and Al", "eV": {"r²SCAN": -0.51, "HSE06": -0.46, "PBEsol": -0.6}, "initial-state_part_in_r²SCAN_eV": 0.9, "final-state_part_in_r²SCAN_eV": -1.41}], "in_r²SCAN": {"bader_charge_without_and_with_the_hole_e": [-0.35, -1.17], "species'_gain_of_bader_electrons_with_the_hole": 0.38, "correction_for_the_hole's_images_already_included_eV": 2.83}}, {"line": "C 1s", "atom": "C3", "which_is": "C in C4H10Al, bonded to 2 H, C and Al", "atoms_like_it_with_itself": 1, "bond_lengths_ang": {"H": [1.1, 1.1], "C": [1.53], "Al": [1.97]}, "height_over_the_clean_face's_outermost_heavy_atom_ang": 1.5, "binding_energy_eV": {"r²SCAN": 288.33, "HSE06": 288.41, "PBEsol": 288.38}, "shifts": [{"from": "free AlEt3's C bonded to 2 H, C and Al", "eV": {"r²SCAN": -1.03, "HSE06": -0.98, "PBEsol": -1.1}, "initial-state_part_in_r²SCAN_eV": -0.13, "final-state_part_in_r²SCAN_eV": -0.9}], "in_r²SCAN": {"bader_charge_without_and_with_the_hole_e": [-0.67, -1.32], "species'_gain_of_bader_electrons_with_the_hole": 0.14, "correction_for_the_hole's_images_already_included_eV": 3.12}}, {"line": "C 1s", "atom": "C4", "which_is": "C in C4H10Al, bonded to 2 H, C and Al", "atoms_like_it_with_itself": 1, "bond_lengths_ang": {"H": [1.1, 1.1], "C": [1.54], "Al": [2.01]}, "height_over_the_clean_face's_outermost_heavy_atom_ang": -0.9, "binding_energy_eV": {"r²SCAN": 288.38, "HSE06": 288.48, "PBEsol": 288.37}, "shifts": [{"from": "free AlEt3's C bonded to 2 H, C and Al", "eV": {"r²SCAN": -0.98, "HSE06": -0.92, "PBEsol": -1.1}, "initial-state_part_in_r²SCAN_eV": 0.23, "final-state_part_in_r²SCAN_eV": -1.21}], "in_r²SCAN": {"bader_charge_without_and_with_the_hole_e": [-0.55, -1.26], "species'_gain_of_bader_electrons_with_the_hole": 0.11, "correction_for_the_hole's_images_already_included_eV": 2.78}}, {"line": "C 1s", "atom": "C5", "which_is": "C in C4H10Al, bonded to 3 H and C", "atoms_like_it_with_itself": 1, "bond_lengths_ang": {"H": [1.09, 1.09, 1.09], "C": [1.53]}, "height_over_the_clean_face's_outermost_heavy_atom_ang": 2.1, "binding_energy_eV": {"r²SCAN": 289.36, "HSE06": 289.42, "PBEsol": 289.31}, "shifts": [{"from": "free AlEt3's C bonded to 3 H and C", "eV": {"r²SCAN": -0.99, "HSE06": -0.93, "PBEsol": -1.06}, "initial-state_part_in_r²SCAN_eV": -0.05, "final-state_part_in_r²SCAN_eV": -0.94}], "in_r²SCAN": {"bader_charge_without_and_with_the_hole_e": [0.01, -1.09], "species'_gain_of_bader_electrons_with_the_hole": 0.12, "correction_for_the_hole's_images_already_included_eV": 3.21}}, {"line": "C 1s", "atom": "C6", "which_is": "C in C4H10Al, bonded to 3 H and C", "atoms_like_it_with_itself": 1, "bond_lengths_ang": {"H": [1.09, 1.09, 1.1], "C": [1.54]}, "height_over_the_clean_face's_outermost_heavy_atom_ang": 0.4, "binding_energy_eV": {"r²SCAN": 289.89, "HSE06": 289.96, "PBEsol": 289.82}, "shifts": [{"from": "free AlEt3's C bonded to 3 H and C", "eV": {"r²SCAN": -0.46, "HSE06": -0.39, "PBEsol": -0.55}, "initial-state_part_in_r²SCAN_eV": 0.76, "final-state_part_in_r²SCAN_eV": -1.22}], "in_r²SCAN": {"bader_charge_without_and_with_the_hole_e": [-0.01, -1.08], "species'_gain_of_bader_electrons_with_the_hole": 0.12, "correction_for_the_hole's_images_already_included_eV": 2.91}}, {"line": "C 1s", "atom": "C7", "which_is": "C in C2H5, bonded to 3 H and C", "atoms_like_it_with_itself": 1, "bond_lengths_ang": {"H": [1.09, 1.09, 1.09], "C": [1.53]}, "height_over_the_clean_face's_outermost_heavy_atom_ang": 0.7, "binding_energy_eV": {"r²SCAN": 289.68, "HSE06": 289.73, "PBEsol": 289.59}, "shifts": [{"from": "free AlEt3's C bonded to 3 H and C", "eV": {"r²SCAN": -0.67, "HSE06": -0.62, "PBEsol": -0.78}, "initial-state_part_in_r²SCAN_eV": 0.46, "final-state_part_in_r²SCAN_eV": -1.13}], "in_r²SCAN": {"bader_charge_without_and_with_the_hole_e": [0.02, -1.09], "species'_gain_of_bader_electrons_with_the_hole": 0.19, "correction_for_the_hole's_images_already_included_eV": 2.96}}, {"line": "O 1s", "atom": "O8", "which_is": "surface O bonded to H and 2 Zn, and to Al of the species", "atoms_like_it_with_itself": 1, "bond_lengths_ang": {"H": [1.0], "Zn": [2.07, 2.11], "species Al": [1.83]}, "hydrogen_bonds": ["donated to O, 1.61 Å from the H"], "height_over_the_clean_face's_outermost_heavy_atom_ang": -1.3, "binding_energy_eV": {"r²SCAN": 536.74, "HSE06": 536.74, "PBEsol": 536.68}, "shifts": [{"from": "the substrate's own line", "eV": {"r²SCAN": 2.2, "HSE06": 2.21, "PBEsol": 2.03}, "initial-state_part_in_r²SCAN_eV": 1.11, "final-state_part_in_r²SCAN_eV": 1.09}], "in_r²SCAN": {"bader_charge_without_and_with_the_hole_e": [-1.43, -0.89], "correction_for_the_hole's_images_already_included_eV": 2.71}}, {"line": "Ga 2p3/2", "atom": "Ga9", "which_is": "surface Ga bonded to 3 O, and to C of the species", "atoms_like_it_with_itself": 1, "bond_lengths_ang": {"O": [1.86, 1.87, 1.92], "species C": [1.97]}, "height_over_the_clean_face's_outermost_heavy_atom_ang": -2.0, "binding_energy_eV": {"r²SCAN": 1121.61, "HSE06": 1121.7, "PBEsol": 1121.41}, "shifts": [{"from": "the substrate's own line", "eV": {"r²SCAN": -0.11, "HSE06": -0.15, "PBEsol": -0.08}, "initial-state_part_in_r²SCAN_eV": -0.07, "final-state_part_in_r²SCAN_eV": -0.04}], "in_r²SCAN": {"bader_charge_without_and_with_the_hole_e": [1.68, 2.01], "correction_for_the_hole's_images_already_included_eV": 2.67}}, {"line": "Zn 2p3/2", "atom": "Zn10", "which_is": "surface Zn bonded to 4 O", "atoms_like_it_with_itself": 2, "bond_lengths_ang": {"O": [1.85, 1.93, 2.01, 2.1]}, "height_over_the_clean_face's_outermost_heavy_atom_ang": -3.5, "binding_energy_eV": {"r²SCAN": 1026.08, "HSE06": 1026.21, "PBEsol": 1025.96}, "shifts": [{"from": "the substrate's own line", "eV": {"r²SCAN": 0.23, "HSE06": 0.24, "PBEsol": 0.21}, "initial-state_part_in_r²SCAN_eV": 0.16, "final-state_part_in_r²SCAN_eV": 0.07}], "in_r²SCAN": {"bader_charge_without_and_with_the_hole_e": [1.31, 1.91], "range_of_the_like_atoms'_initial-state_shifts_from_this_one_eV": [0.0, 0.33], "correction_for_the_hole's_images_already_included_eV": 2.56}}, {"line": "O 1s", "atom": "O11", "which_is": "surface O bonded to H and Zn, and to Al of the species", "atoms_like_it_with_itself": 1, "bond_lengths_ang": {"H": [0.96], "Zn": [2.1], "species Al": [1.81]}, "height_over_the_clean_face's_outermost_heavy_atom_ang": -1.5, "binding_energy_eV": {"r²SCAN": 536.73, "HSE06": 536.73, "PBEsol": 536.63}, "shifts": [{"from": "the substrate's own line", "eV": {"r²SCAN": 2.18, "HSE06": 2.19, "PBEsol": 1.99}, "initial-state_part_in_r²SCAN_eV": 0.87, "final-state_part_in_r²SCAN_eV": 1.31}], "in_r²SCAN": {"bader_charge_without_and_with_the_hole_e": [-1.46, -0.92], "correction_for_the_hole's_images_already_included_eV": 2.71}}], "agreement_of_the_functionals": {"shifts_whose_sign_they_agree_on": 10, "shifts_whose_sign_they_disagree_on": 0, "other_shifts_within_0.1_eV_of_zero_in_one_or_more": 1, "their_mean_span": "0.14 eV, or 15% of the shifts' mean size"}, "clean_face's_top_atoms'_binding_energies_in_r²SCAN_eV": ["O bonded to H, Ga and In, 2.7 Å deep: 535.99", "O bonded to H, Ga and In, 0.3 Å deep: 537.20", "Ga bonded to 4 O, 2.0 Å deep: 1121.90", "Ga bonded to 4 O, 2.5 Å deep: 1122.23", "Zn bonded to 4 O, 1.8 Å deep: 1026.25", "O bonded to H and Ga, 0.0 Å deep: 536.09", "O bonded to H and Ga, 0.4 Å deep: 536.46", "O bonded to H and 2 Zn, 1.8 Å deep: 536.45", "O bonded to H, In and Zn, 0.5 Å deep: 535.83", "Ga bonded to 5 O, 1.8 Å deep: 1122.26"], "structure": {"about": "In Å, with z along the outward normal. The atoms with lines are numbered, and the rest of the species and the slab's nearest atoms follow.", "cell_ang": [[10.829, 0.0, 0.0], [0.318, 10.751, 0.0], [0.0, 0.0, 25.0]], "atoms": ["Al1 0.00 0.00 0.00", "C2 3.42 0.62 0.41", "C3 -0.10 0.33 1.94", "C4 0.77 -1.80 -0.46", "C5 -0.93 1.48 2.53", "C6 1.17 -2.61 0.78", "C7 3.18 1.96 1.11", "O8 -1.62 0.08 -0.85", "Ga9 3.58 0.74 -1.55", "Zn10 0.77 0.43 -3.11", "O11 0.81 1.16 -1.13", "H 3.21 1.86 2.20", "H 3.91 2.71 0.82", "H 2.20 2.36 0.86", "H 2.64 -0.10 0.67", "H 4.36 0.16 0.77", "H -1.97 1.41 2.22", "H -0.91 1.48 3.62", "H -0.56 2.45 2.19", "H 0.93 0.39 2.32", "H -0.47 -0.62 2.35", "H 1.89 -2.08 1.41", "H 0.31 -2.82 1.42", "H 1.63 -3.59 0.57", "H 0.03 -2.37 -1.03", "H 1.63 -1.71 -1.14", "H 0.74 2.11 -1.06", "H -1.69 -0.62 -1.56", "O 2.61 0.27 -3.07", "O 4.37 2.33 -2.10", "H 3.37 -3.68 -0.20", "H 0.25 -4.55 -0.31", "O 4.66 -0.73 -2.12", "O -0.57 1.66 -3.75", "O -0.05 -1.08 -4.14", "Zn -3.68 0.04 -0.60", "Zn -1.74 1.86 -1.99", "H -4.88 1.61 1.02", "H -2.31 2.77 0.50", "O -2.22 -1.71 -2.62", "O -1.64 3.01 -0.15", "O 0.18 -5.35 -0.85", "O -3.65 1.17 -2.26", "Zn -1.04 0.49 -5.15", "O -4.23 1.67 0.31", "O 4.31 -3.66 -0.43", "Ga 3.72 -0.92 -3.96", "O 0.89 -3.90 -3.48", "H -2.67 -1.24 -3.36", "Zn 6.09 2.68 -1.33"]}, "run_times": ["the ground state of a slab in VASP, in PBEsol and then r²SCAN and then HSE06, with its answer to a field (127 atoms): 1,595 s on 16 vCPUs (AMD EPYC).", "a core hole of a slab in VASP, in PBEsol and then r²SCAN and then HSE06, 11 runs (127 atoms): 1,045 to 1,600 s each on 16 vCPUs (AMD EPYC)."]}